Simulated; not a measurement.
{"formula": "Ba2HfSe2S2", "space_group": "I4/mmm", "property": "point defect", "of": {"defect": "Cr on Hf's site"}, "method": {"name": "r²SCAN+rVV10 supercell at one k-point, searched from several starting structures in PBEsol, corrected for its size, and set against HSE06's band edges", "program": "VASP 6.6.1, with our DFT code for the band edges and the permittivity, and pydefect 0.10.1 for the correction", "known_error": "Twenty-nine levels of Ti to Cu, nearly all in tetrahedral semiconductors, were 0.2 eV from measured ones on average, but both in gaps of over 3.5 eV were 0.8 too high; formation energies were 0.5 eV off for Schottky and Frenkel pairs, nearly all in halides, and a like calculation of neutral oxygen vacancies was 0.8 eV off."}, "notes": ["Charges from +2 to −2 were calculated, in a supercell of 56 atoms whose images lie 9.9 Å apart. There, at one mean-value k-point, away from Γ, VASP relaxed 33 defect structures with PBEsol, and then, with r²SCAN+rVV10, the best at each charge that the defect held. A relaxation stops, often at its first step in the second functional, once it is predicted to gain under 4 meV more in the first or 8 meV in the second, and that gain is counted. One that runs out of steps may have up to 50 meV left. The size correction (after Kumagai and Oba) uses a static permittivity of 17 to 30 by axis.", "The remaining notes are on the crystal's structure and ground state.", "With spin–orbit coupling a gap in r²SCAN+rVV10 is usually too narrow, so it needn't be nearer the real one than the gap without."], "caution": "Some of these results are doubtful; see the notes after them.", "values": {"host_band_gap_eV": 1.41, "stable_charges": [0, -1], "further_charges_may_be_stable": true, "transition_levels": [{"charges": "0/-1", "above_valence_band_eV": 0.35, "below_conduction_band_eV": 1.06}], "formation_energy_with_fermi_level_at_valence_band_top_eV": {"+2": 1.47, "+1": 0.81, "0": 0.79, "-1": 1.14}, "formation_energy_with_fermi_level_in_mid_gap_eV": 0.43, "growth_for_these_energies": {"favours_the_defect": "most", "chemical_potentials_from_elements_at_0_K_eV": {"Cr": -1.99, "Hf": -5.08}, "in_equilibrium_with": ["solid BaSe from the Materials Project", "solid BaSe₃ from the Materials Project", "solid BaCr₂S₄ (structure by analogy)"]}, "unpaired_electrons": {"0": 2, "-1": 3}, "capture_of_a_carrier": {"charge_before": 0, "captures": "electron", "zero_phonon_line_eV": 1.06, "relaxation_energy_eV": 0.25, "mean_phonon_energy_meV": 24, "huang_rhys_factor": 10.5, "classical_barrier_to_nonradiative_capture_eV": 0.64, "emission_peak_if_radiative_eV": 0.81, "emission_width_at_300_K_eV": 0.28}}, "structure": {"cell": {"a": 4.939, "c": 16.352}, "sites": [["Ba", "4e", 0, 0, 0.3611], ["Hf", "2a", 0, 0, 0], ["Se", "4e", 0, 0, 0.1644], ["S", "4c", 0, 0.5, 0]], "relaxed_in": "r²SCAN+rVV10", "starting_structure": "a calculated one from the Alexandria database"}, "ground_state": {"method": "r²SCAN+rVV10", "program": "our DFT code", "energy_above_hull_meV_per_atom": 0, "magnetic_order": "none"}, "notes_on_the_results": {"notes": ["Aligned by the mean electrostatic potential, HSE06's valence-band top lies 0.30 eV below r²SCAN+rVV10's, and its conduction-band bottom 0.11 eV above r²SCAN+rVV10's, whose gap is 0.99 eV with the supercell's settings. These values leave out spin–orbit coupling, which narrows the ground state's gap by 0.11 eV. Unless it is said below, a deep level stays put while those edges move, so its depth changes by that edge's shift.", "No positive state was found to be stable in the gap (though the crossing (+1/0) lies only 0.02 eV inside the valence band).", "At a charge of 0, with two unpaired electrons and 78% of the atoms' spin on one Cr, it has 4 S at 2.36 to 2.48 Å and 2 Se at 2.60 Å, where Hf had 4 S at 2.47 Å and 2 Se at 2.69 Å. At a charge of −1, with three unpaired electrons and 93% of the atoms' spin on one Cr, it has 4 S at 2.42 Å and 2 Se at 2.61 Å, where Hf had 4 S at 2.47 Å and 2 Se at 2.69 Å.", "At a charge of +2 it or the atoms near it can rearrange, but the best such structure that was found misses being stable by 0.68 eV where it comes nearest: it has 3 S at 2.09 to 2.65 Å and 2 Se at 2.45 to 2.49 Å, where Hf had 4 S at 2.47 Å and 2 Se at 2.69 Å (of which 1 S is now 2.72 Å away), and lies 0.5 Å off the site.", "At a charge of 0 the defect can capture an electron from the conduction-band bottom, which frees 1.06 eV. The atoms then move, by 2.3 amu^½ Å in mass-weighted distance, and give 0.25 eV to phonons, so the emission peaks at 0.81 eV. Of that relaxation, 0.14 eV is the correction for the cell's size, mostly for the ions' polarisation beyond it. The motion and its forces are only those within the cell. By the forces that set off that motion, the phonons' mean energy is 24 meV, and so the Huang–Rhys factor is 11. That makes the band 0.18 eV wide at half its height in the cold, and 0.28 eV at 300 K. The two states' parabolas cross 0.64 eV up, which is the classical barrier to capture without light. Any error in HSE06's gap passes into these energies. Stiff modes rule the phonons' mean energy, so the Huang–Rhys factor is a lower bound. This isn't the light of a transition within Cr's own d or f shells, which wasn't calculated. In our tests in GaN, this method's emission peaks were 0.15 to 0.9 eV too low.", "At a charge of −2 at least one starting structure didn't settle, or rearranged the whole cell, and is left out. Where Cr has a partly filled d or f shell, its levels are less sure, since r²SCAN misplaces such a shell. At a charge of +2 a state with four unpaired electrons lay lowest in PBEsol, but had some of its charge in a band. So the one that was kept, with no unpaired electrons, may be an excited state, and that charge more stable than it seems.", "With the Fermi level less than 0.27 eV below the conduction-band bottom its energy is below zero, so it would form until it had pushed the Fermi level back.", "At a charge of +1, where it isn't stable, the last carriers may be the band's own, which only so small a cell holds near the defect. Only the nearest neighbours are listed, so longer bonds may be left out.", "The remaining notes are on the crystal's structure and ground state.", "At its size, the gap in r²SCAN+rVV10 is typically 20 to 40% too narrow, by our tests, and can be under half the real one."]}, "run_times": {"this_property": ["Our DFT code, r²SCAN single point, 2 runs (7 atoms): 9 s (75 k-points) and 11 s (243 k-points) on 4 vCPUs (AMD EPYC).", "Our DFT code, r²SCAN single point with band energies, 2 runs (7 atoms, 147 k-points): 10 s (bands at 7 k-points) and 16 s (bands at 65 k-points) on 4 vCPUs (AMD EPYC).", "Our DFT code, HSE06 single point with band energies (7 atoms, 72 k-points, bands at 1 k-point): 33 s on 16 vCPUs (AMD EPYC).", "Our DFT code, r²SCAN single point with band energies (7 atoms, 147 k-points, bands at 4 k-points): 15 s on 4 vCPUs (Intel Xeon).", "Our DFT code, r²SCAN DFPT Γ-point phonons, permittivity and Born charges with their ground state (7 atoms, 147 k-points, further k-points of its own for the field's response): 24 s on 16 vCPUs (AMD EPYC).", "pydefect, finite-size charge corrections, 28 runs: 2 to 4 s each on 4 vCPUs, summing to 72 s.", "Its runs, timed or not, include those on the perfect crystal, and any on an element, but not those behind its hull of competing phases."]}}